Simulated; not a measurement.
{"property": "adsorption energy", "adsorbate": "CF2", "adsorbate_name": "difluorocarbene", "adsorbate_formula": "CF2", "surface": "bare Re(0001)", "series": ["Adsorption of CF2 on the close-packed faces of bare metals, changing the metal"], "definition": "The energy of the slab with one adsorbate, less those of the relaxed clean slab and the free adsorbate, so that a negative one means binding. It has no zero-point, thermal or spin–orbit term.", "method": "Plane-wave PAW DFT, with a dipole correction and Gaussian smearing of 0.2 eV, extrapolated to none. r²SCAN+rVV10 relaxed the slabs at a cutoff of 570 eV with a shifted 2×2 mesh, and their energies are single points with a Γ-centred 3×3 mesh. rev-vdW-DF2 and vdW-DF2 each relaxed the lowest structure and its references again, with no search of its own (so a looser form may be lower in it) and with the slab scaled to its own lattice, at 510 eV (570 for vdW-DF2). The free adsorbate is in a box, at Γ with 0.01 eV of smearing. The DFT code's cutoffs are the middle of a smooth edge, and its single points have its search for lower electronic states. The slab's runs have no spin.", "slab": "The slab was cut from the bulk crystal, with 4 atomic layers. The lowest 2 are held at the bulk's places. Its cell has 64 Re, and one adsorbate on one side, which is 0.95 per nm².", "search": "The learned potential PET-MAD with D3 and another learned potential proposed poses from 208 starts and 24 further moves. DFT took a few steps in 13 trials, and went on to relax 7. The search was for the whole molecule, and didn't look for its reactions, whose products may lie much lower. Starts were put in contact, so a barrier may lie between the gas and a structure here.", "known_errors": "Against 21 measured energies of atoms, CH₃, CO and NO on late transition metals, most at a higher coverage than ours, r²SCAN+rVV10 failed our check. It missed them by 0.55 eV on average (23% of their mean), always binding too strongly, and changes between like cases by 0.14 eV (38%). The other methods' errors in the energies were 20% in rev-vdW-DF2, 8% in vdW-DF2 and 8% in RPBE. For CO and NO alone r²SCAN+rVV10's error was 51%, and it put CO on another site on 4 of 5 metals where it is measured on top. None of those adsorbates had F. Against the RPA on its own structures, on Cu, Ru, Mo and TiN, r²SCAN+rVV10 bound molecules more strongly by 0.42 eV on average (44%, in 38 cases), and atoms and radicals by 0.45 eV (12%, in 17). rev-vdW-DF2 did so by 21% and 13%. In 70 random cases, two searches that were at least as thorough as this one differed by over 0.05 eV in five (by up to 1.2 eV, or about 50%), and in a sixth only one of them found a minimum with the molecule whole. So a lower structure is missed in a few per cent or more. In 25 cases, 1.3 to 2 times the area moved the energy by 0.02 eV on average (1%), and 0.19 at most. On ten metallic faces two more held layers moved CO's and O's energies by 0.06 eV on average (2%), and by 0.13 at most.", "adsorption_energy_eV": {"r²SCAN+rVV10": -2.71, "rev-vdW-DF2": null, "vdW-DF2": null}, "why_null": {"rev-vdW-DF2": "It didn't keep this form in that functional. It is split into CF (bonded to the surface's Re) and F (bonded to the surface's Re). Within the adsorbate 1 C–F bond opened.", "vdW-DF2": "It didn't keep this form in that functional. It is split into CF (bonded to the surface's Re) and F (bonded to the surface's Re). Within the adsorbate 1 C–F bond opened."}, "lower_product_from_another_start": {"about": "So in r²SCAN+rVV10 the whole adsorbate is at best metastable. The barrier to this wasn't calculated and may be high, and other products may lie lower.", "binding": "It is split into CF (bonded to the surface's Re) and F (bonded to the surface's Re). Within the adsorbate 1 C–F bond opened.", "energy_from_the_same_zero_eV": {"r²SCAN+rVV10": -4.3, "rev-vdW-DF2": -3.86, "vdW-DF2": -3.35}}, "in_r²SCAN+rVV10": {"geometry": {"about": "A bond here is a distance within 0.4 Å of the sum of two covalent radii, or 0.3 Å with H.", "binding": "Its C is bonded to 3 Re of the surface; 1 of its F is bonded to 1 Re of the surface.", "bonds_to_the_surface": {"adsorbate C (which had bonds to 2 F) to surface Re": {"ang": [2.09, 2.1, 2.62], "bond_index_ICOBI": [0.69, 0.69, 0.09]}, "adsorbate F (which had bonds to 1 C) to surface Re": {"ang": [2.26], "bond_index_ICOBI": [0.16]}}, "height_of_its_lowest_C_over_the_outermost_Re_ang": 1.57, "its_most_changed_bonds_free_and_adsorbed_ang": {"C–F": [[1.305, 1.518], [1.305, 1.351]]}, "angles_free_and_adsorbed_deg": {"at its bonded C": [[104.5], [99.7]]}, "largest_move_in_the_slab_but_for_H_ang": {"Re": 0.13}, "shortest_distance_to_its_periodic_images_ang": 9.25}, "parts_of_the_energy_eV": {"straining_the_slab": 0.26, "straining_the_adsorbate": 0.62, "joining_the_two_in_those_shapes": -3.59}, "rVV10's_term_within_the_whole_eV": -0.26, "bader_charges_e": {"net_on_the_adsorbate's_atoms": -0.82, "at_its_closest_bonds_before_and_after": {"adsorbate F (which had bonds to 1 C)": [-0.69, -0.62], "adsorbate C (which had bonds to 2 F)": [1.37, 0.46], "surface Re": [-0.08, 0.15]}}, "dipole_of_the_free_adsorbate_debye": 0.68, "work_function_clean_and_covered_eV": [5.11, 5.37], "d_band_centre_of_the_clean_site_from_the_fermi_level_eV": {"Re": -0.39}, "vibrations": {"about": "Harmonic and unscaled. The slab is fixed. Modes against the surface are rough, and those under 100 cm⁻¹ aren't listed.", "free_per_cm": [1214, 1086, 669], "adsorbed_per_cm": [1031, 612, 455, 414, 291, 242, 172, 126], "change_of_zero_point_energy_on_adsorption_eV": 0.03}, "other_relaxed_structures": [{"binding": "Its C is bonded to 3 Re of the surface; 1 of its F is bonded to 1 Re of the surface.", "closest_bonds": ["adsorbate C (which had bonds to 2 F) to surface Re, 2.11 Å", "adsorbate C (which had bonds to 2 F) to surface Re, 2.11 Å"], "energy_from_the_same_zero_eV": -2.67}, {"binding": "Its C is bonded to 3 Re of the surface, in a hollow with an atom of the next layer beneath it.", "closest_bonds": ["adsorbate C (which had bonds to 2 F) to surface Re, 2.02 Å", "adsorbate C (which had bonds to 2 F) to surface Re, 2.43 Å"], "energy_from_the_same_zero_eV": -2.62}, {"binding": "Its C is bonded to 1 Re of the surface.", "closest_bonds": ["adsorbate C (which had bonds to 2 F) to surface Re, 2.00 Å"], "energy_from_the_same_zero_eV": -2.62}], "structure": {"about": "In Å, from the slab's nearest atom, with z along the outward normal.", "cell_ang": [[11.006, 0.0, 0.0], [-5.503, 9.532, 0.0], [0.0, 0.0, 24.0]], "adsorbate": ["C 1.43 0.37 1.48", "F 1.44 1.77 2.06", "F 1.43 -0.35 2.63"], "nearest_atoms_of_the_slab": ["Re 0.00 0.00 0.00", "Re 2.87 0.00 0.00", "Re 1.44 2.46 -0.10", "Re 1.44 -2.37 -0.11", "Re 4.20 2.43 -0.11", "Re -1.33 2.43 -0.11", "Re 1.43 0.83 -2.13", "Re 2.81 4.82 -0.11", "Re 0.06 4.82 -0.12", "Re -1.31 -2.34 -0.11"]}}, "orbital_levels_from_the_vacuum_eV": {"about": "An empty level within 1.2 eV of the vacuum is left out.", "r²SCAN+rVV10": {"free_adsorbate": {"highest_filled": -7.59, "lowest_empty": -3.33}}}, "runs_below": "They are those on the slab with its adsorbate, and any that ran out of memory. The references' had like inputs, and are left out with their warnings. The first steps were stopped after six on purpose, which the DFT code can call a failure.", "run_times": ["relaxations with a learned potential, and not DFT (67 atoms): 14 s on one shared H100.", "search for poses with the learned potential PET-MAD-S 1.6.0 and D3 (67 atoms): 447 s on 16 vCPUs (AMD EPYC).", "r²SCAN+rVV10 first steps from several poses in the DFT code, 4 runs (67 atoms): 229 to 650 s each on 8 vCPUs (AMD EPYC, Intel Xeon).", "r²SCAN+rVV10 relaxation, 4 runs (67 atoms): 72 to 199 s each on 8 vCPUs (AMD EPYC, Intel Xeon).", "r²SCAN+rVV10 forces at displaced structures, for vibrations, in the DFT code (67 atoms): 1,807 s on 8 vCPUs (Intel Xeon).", "r²SCAN+rVV10 single point, 5 runs (67 atoms): 389 to 722 s each on 8 vCPUs (Intel Xeon).", "rev-vdW-DF2 relaxation, 2 runs (67 atoms): 310 to 409 s each on 8 vCPUs (Intel Xeon).", "rev-vdW-DF2 single point, 2 runs (67 atoms): 116 to 211 s each on 8 vCPUs (Intel Xeon).", "vdW-DF2 relaxation, 2 runs (67 atoms): 349 to 603 s each on 8 vCPUs (Intel Xeon).", "vdW-DF2 single point, 2 runs (67 atoms): 75 to 213 s each on 8 vCPUs (AMD EPYC, Intel Xeon)."]}